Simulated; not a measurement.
{"material": "amorphous Al₀.₈Si₀.₂O₀.₃₆N₀.₈₃ on GaN", "family": "amorphous insulators on GaN and silicon carbide", "design": {"channel": "GaN", "host": "Al", "guest": "Si", "share": 0.2, "nitrogen": 0.7}, "what": "one periodic stack of amorphous Al₀.₈Si₀.₂O₀.₃₆N₀.₈₃ and GaN(0001), with two interfaces", "formula": "Al53Ga120H18N179O26Si13", "method": "Quenched from the melt with the learned potential PET-MAD, and partly relaxed in r²SCAN with the channel's inner planes held. The barriers use this stack's line-up, HSE06 edges for the channel, and dielectric-dependent PBE0 edges for the vibrating glass. The channel is two mirrored halves, whose backs are capped with hydrogen and face each other across a gap.", "check_against_measurements": {"summary": "Barriers for holes were compared with 18 photoemission values from three groups, mostly of simple oxides on GaN. A change of insulator within one group's values was 0.63 eV off, against 1.03 eV for predicting no change, but among the metal oxides alone it was hardly better than predicting no change. Barriers for electrons failed the same check (1.6 eV off, no better than no change), and oxynitrides, the interface's own dipole and the other properties are unchecked.", "properties": {"barrier for holes": {"bar": "missed, with an error in a change of 0.63 eV, where 0.5 was allowed and predicting no change gives 1.03", "least_change_taken_as_resolved": "0.65 eV"}}, "failed": {"barrier for electrons": "an error in a change of 1.63 eV, against a bar of 0.50 and 1.60 for predicting no change"}}, "known_limit": "Against 12 measured cases on GaN and SiC, ten of this method's conduction edges were within about 0.8 eV, as often high as low. MgO's was about 3 eV too low, and that of an oxide of Al and Ti 1.5 eV too high. So a change in the barrier for electrons between insulators was no better than predicting none.", "caveats": ["By our own rule, a cell is partly crystallised if its cations' strongest Bragg peak is over half a perfect crystal's. Glassy ones have 0.15 to 0.4 of it, and some lie between.", "The hybrid's gaps of these glasses can miss those of real films by about 2 eV either way. Silica's is 9.9 eV against a measured 8.9 (Afanas'ev and Stesmans, 2000), and MgO's barriers on GaN are 2.3 eV for holes and 0.1 for electrons, against a measured 1.2 and 2.8 (Supardan and colleagues, 2019)."], "quench_ps": 13.8, "partly_crystallised": false, "strongest_bragg_peak_of_the_cations": 0.198, "barriers_ev": {"electrons": 1.064, "holes": 0.343}, "r2scan_gap_at_one_k_point_ev": 1.622, "largest_force_left_ev_angstrom": 0.056, "structure_from_learned_potential": {"lattice_angstrom": [[9.567, 5.524, 0.0], [-9.567, 5.524, 0.0], [0.0, 0.0, 47.897]], "sites_fractional": [["Ga", 0.9963, 0.5005, 0.5847], ["Ga", 0.171, 0.8339, 0.5832], ["Ga", 0.0032, 0.0136, 0.5885], ["Ga", 0.1714, 0.3404, 0.5885], ["Ga", 0.3367, 0.6675, 0.585], ["Ga", 0.3344, 0.1695, 0.5873], ["Ga", 0.5052, 0.5027, 0.5859], ["Ga", 0.6667, 0.8324, 0.5889], ["Ga", 0.5039, 0.0003, 0.584], ["Ga", 0.6621, 0.3295, 0.588], ["Ga", 0.831, 0.6668, 0.5838], ["Ga", 0.8302, 0.1658, 0.5844], ["N", 0.1663, 0.6628, 0.5714], ["N", 0.335, 0.0021, 0.5718], ["N", 0.1677, 0.1729, 0.5737], ["N", 0.3348, 0.4993, 0.5728], ["N", 0.5033, 0.8326, 0.5717], ["N", 0.5011, 0.3339, 0.5726], ["N", 0.6698, 0.6729, 0.5715], ["N", 0.8331, 0.9986, 0.5735], ["N", 0.6673, 0.17, 0.5714], ["N", 0.8289, 0.4972, 0.5719], ["N", 0.0026, 0.8414, 0.5747], ["N", 0.0025, 0.3352, 0.5733], ["Ga", 0.1668, 0.6655, 0.5309], ["Ga", 0.3341, 0.0012, 0.5313], ["Ga", 0.167, 0.1677, 0.5324], ["Ga", 0.3333, 0.4992, 0.5319], ["Ga", 0.5011, 0.8331, 0.5315], ["Ga", 0.5007, 0.3334, 0.5321], ["Ga", 0.6664, 0.668, 0.5314], ["Ga", 0.8327, 0.9984, 0.5322], ["Ga", 0.6667, 0.1679, 0.5312], ["Ga", 0.8318, 0.4985, 0.5314], ["Ga", 0.0002, 0.8352, 0.5321], ["Ga", 0.0012, 0.3337, 0.5319], ["N", 0.0, 0.5, 0.5182], ["N", 0.1667, 0.8333, 0.5182], ["N", 0.0, 0.0, 0.5182], ["N", 0.1667, 0.3333, 0.5182], ["N", 0.3333, 0.6667, 0.5182], ["N", 0.3333, 0.1667, 0.5182], ["N", 0.5, 0.5, 0.5182], ["N", 0.6667, 0.8333, 0.5182], ["N", 0.5, 0.0, 0.5182], ["N", 0.6667, 0.3333, 0.5182], ["N", 0.8333, 0.6667, 0.5182], ["N", 0.8333, 0.1667, 0.5182], ["Ga", 0.0, 0.5, 0.4773], ["Ga", 0.1667, 0.8333, 0.4773], ["Ga", 0.0, 0.0, 0.4773], ["Ga", 0.1667, 0.3333, 0.4773], ["Ga", 0.3333, 0.6667, 0.4773], ["Ga", 0.3333, 0.1667, 0.4773], ["Ga", 0.5, 0.5, 0.4773], ["Ga", 0.6667, 0.8333, 0.4773], ["Ga", 0.5, 0.0, 0.4773], ["Ga", 0.6667, 0.3333, 0.4773], ["Ga", 0.8333, 0.6667, 0.4773], ["Ga", 0.8333, 0.1667, 0.4773], ["N", 0.1667, 0.6667, 0.464], ["N", 0.3333, 1.0, 0.464], ["N", 0.1667, 0.1667, 0.464], ["N", 0.3333, 0.5, 0.464], ["N", 0.5, 0.8333, 0.464], ["N", 0.5, 0.3333, 0.464], ["N", 0.6667, 0.6667, 0.464], ["N", 0.8333, 1.0, 0.464], ["N", 0.6667, 0.1667, 0.464], ["N", 0.8333, 0.5, 0.464], ["N", 0.0, 0.8333, 0.464], ["N", 1.0, 0.3333, 0.464], ["Ga", 0.1667, 0.6667, 0.4231], ["Ga", 0.3333, 1.0, 0.4231], ["Ga", 0.1667, 0.1667, 0.4231], ["Ga", 0.3333, 0.5, 0.4231], ["Ga", 0.5, 0.8333, 0.4231], ["Ga", 0.5, 0.3333, 0.4231], ["Ga", 0.6667, 0.6667, 0.4231], ["Ga", 0.8333, 1.0, 0.4231], ["Ga", 0.6667, 0.1667, 0.4231], ["Ga", 0.8333, 0.5, 0.4231], ["Ga", 0.0, 0.8333, 0.4231], ["Ga", 1.0, 0.3333, 0.4231], ["N", 0.0, 0.5, 0.4098], ["N", 0.1667, 0.8333, 0.4098], ["N", 0.0, 0.0, 0.4098], ["N", 0.1667, 0.3333, 0.4098], ["N", 0.3333, 0.6667, 0.4098], ["N", 0.3333, 0.1667, 0.4098], ["N", 0.5, 0.5, 0.4098], ["N", 0.6667, 0.8333, 0.4098], ["N", 0.5, 0.0, 0.4098], ["N", 0.6667, 0.3333, 0.4098], ["N", 0.8333, 0.6667, 0.4098], ["N", 0.8333, 0.1667, 0.4098], ["Ga", 0.0, 0.5, 0.3689], ["Ga", 0.1667, 0.8333, 0.3689], ["Ga", 0.0, 0.0, 0.3689], ["Ga", 0.1667, 0.3333, 0.3689], ["Ga", 0.3333, 0.6667, 0.3689], ["Ga", 0.3333, 0.1667, 0.3689], ["Ga", 0.5, 0.5, 0.3689], ["Ga", 0.6667, 0.8333, 0.3689], ["Ga", 0.5, 0.0, 0.3689], ["Ga", 0.6667, 0.3333, 0.3689], ["Ga", 0.8333, 0.6667, 0.3689], ["Ga", 0.8333, 0.1667, 0.3689], ["N", 0.1667, 0.6667, 0.3555], ["N", 0.3333, 1.0, 0.3555], ["N", 0.1667, 0.1667, 0.3555], ["N", 0.3333, 0.5, 0.3555], ["N", 0.5, 0.8333, 0.3555], ["N", 0.5, 0.3333, 0.3555], ["N", 0.6667, 0.6667, 0.3555], ["N", 0.8333, 1.0, 0.3555], ["N", 0.6667, 0.1667, 0.3555], ["N", 0.8333, 0.5, 0.3555], ["N", 0.0, 0.8333, 0.3555], ["N", 1.0, 0.3333, 0.3555], ["H", 0.3333, 1.0, 0.3342], ["H", 0.1667, 0.1667, 0.3342], ["H", 0.3333, 0.5, 0.3342], ["H", 0.5, 0.8333, 0.3342], ["H", 0.6667, 0.6667, 0.3342], ["H", 0.6667, 0.1667, 0.3342], ["H", 0.8333, 0.5, 0.3342], ["H", 0.0, 0.8333, 0.3342], ["H", 1.0, 0.3333, 0.3342], ["Ga", 0.0046, 0.5001, 0.9986], ["Ga", 0.1678, 0.8313, 0.0019], ["Ga", 0.0079, 0.0078, 0.9982], ["Ga", 0.1723, 0.3335, 0.9991], ["Ga", 0.337, 0.6679, 0.0005], ["Ga", 0.3336, 0.1604, 0.9991], ["Ga", 0.4995, 0.4993, 0.0006], ["Ga", 0.6817, 0.8402, 0.0023], ["Ga", 0.5044, 0.9958, 0.0009], ["Ga", 0.669, 0.3305, 0.0001], ["Ga", 0.8342, 0.6657, 0.9993], ["Ga", 0.8434, 0.1692, 0.9986], ["N", 0.1678, 0.6638, 0.0142], ["N", 0.3395, 0.9984, 0.0139], ["N", 0.1717, 0.1688, 0.014], ["N", 0.3349, 0.5, 0.0138], ["N", 0.5071, 0.8323, 0.0142], ["N", 0.5018, 0.3313, 0.0118], ["N", 0.6694, 0.6642, 0.0136], ["N", 0.8451, 0.0082, 0.0144], ["N", 0.672, 0.1659, 0.0127], ["N", 0.8362, 0.5002, 0.0121], ["N", 0.9971, 0.8344, 0.0128], ["N", 0.0057, 0.3361, 0.0129], ["Ga", 0.1666, 0.6658, 0.0544], ["Ga", 0.3344, 0.0004, 0.0544], ["Ga", 0.1668, 0.1668, 0.0541], ["Ga", 0.3329, 0.4996, 0.0543], ["Ga", 0.5005, 0.833, 0.0546], ["Ga", 0.4997, 0.3326, 0.0537], ["Ga", 0.6672, 0.6661, 0.0544], ["Ga", 0.8359, 0.0021, 0.0545], ["Ga", 0.6679, 0.1663, 0.0539], ["Ga", 0.8344, 0.5005, 0.0537], ["Ga", 0.999, 0.8341, 0.0539], ["Ga", 0.001, 0.3337, 0.0537], ["N", 0.0, 0.5, 0.0676], ["N", 0.1667, 0.8333, 0.0676], ["N", 0.0, 0.0, 0.0676], ["N", 0.1667, 0.3333, 0.0676], ["N", 0.3333, 0.6667, 0.0676], ["N", 0.3333, 0.1667, 0.0676], ["N", 0.5, 0.5, 0.0676], ["N", 0.6667, 0.8333, 0.0676], ["N", 0.5, 0.0, 0.0676], ["N", 0.6667, 0.3333, 0.0676], ["N", 0.8333, 0.6667, 0.0676], ["N", 0.8333, 0.1667, 0.0676], ["Ga", 0.0, 0.5, 0.1084], ["Ga", 0.1667, 0.8333, 0.1084], ["Ga", 0.0, 0.0, 0.1084], ["Ga", 0.1667, 0.3333, 0.1084], ["Ga", 0.3333, 0.6667, 0.1084], ["Ga", 0.3333, 0.1667, 0.1084], ["Ga", 0.5, 0.5, 0.1084], ["Ga", 0.6667, 0.8333, 0.1084], ["Ga", 0.5, 0.0, 0.1084], ["Ga", 0.6667, 0.3333, 0.1084], ["Ga", 0.8333, 0.6667, 0.1084], ["Ga", 0.8333, 0.1667, 0.1084], ["N", 0.1667, 0.6667, 0.1218], ["N", 0.3333, 1.0, 0.1218], ["N", 0.1667, 0.1667, 0.1218], ["N", 0.3333, 0.5, 0.1218], ["N", 0.5, 0.8333, 0.1218], ["N", 0.5, 0.3333, 0.1218], ["N", 0.6667, 0.6667, 0.1218], ["N", 0.8333, 1.0, 0.1218], ["N", 0.6667, 0.1667, 0.1218], ["N", 0.8333, 0.5, 0.1218], ["N", 0.0, 0.8333, 0.1218], ["N", 1.0, 0.3333, 0.1218], ["Ga", 0.1667, 0.6667, 0.1627], ["Ga", 0.3333, 1.0, 0.1627], ["Ga", 0.1667, 0.1667, 0.1627], ["Ga", 0.3333, 0.5, 0.1627], ["Ga", 0.5, 0.8333, 0.1627], ["Ga", 0.5, 0.3333, 0.1627], ["Ga", 0.6667, 0.6667, 0.1627], ["Ga", 0.8333, 1.0, 0.1627], ["Ga", 0.6667, 0.1667, 0.1627], ["Ga", 0.8333, 0.5, 0.1627], ["Ga", 0.0, 0.8333, 0.1627], ["Ga", 1.0, 0.3333, 0.1627], ["N", 0.0, 0.5, 0.176], ["N", 0.1667, 0.8333, 0.176], ["N", 0.0, 0.0, 0.176], ["N", 0.1667, 0.3333, 0.176], ["N", 0.3333, 0.6667, 0.176], ["N", 0.3333, 0.1667, 0.176], ["N", 0.5, 0.5, 0.176], ["N", 0.6667, 0.8333, 0.176], ["N", 0.5, 0.0, 0.176], ["N", 0.6667, 0.3333, 0.176], ["N", 0.8333, 0.6667, 0.176], ["N", 0.8333, 0.1667, 0.176], ["Ga", 0.0, 0.5, 0.2169], ["Ga", 0.1667, 0.8333, 0.2169], ["Ga", 0.0, 0.0, 0.2169], ["Ga", 0.1667, 0.3333, 0.2169], ["Ga", 0.3333, 0.6667, 0.2169], ["Ga", 0.3333, 0.1667, 0.2169], ["Ga", 0.5, 0.5, 0.2169], ["Ga", 0.6667, 0.8333, 0.2169], ["Ga", 0.5, 0.0, 0.2169], ["Ga", 0.6667, 0.3333, 0.2169], ["Ga", 0.8333, 0.6667, 0.2169], ["Ga", 0.8333, 0.1667, 0.2169], ["N", 0.1667, 0.6667, 0.2303], ["N", 0.3333, 1.0, 0.2303], ["N", 0.1667, 0.1667, 0.2303], ["N", 0.3333, 0.5, 0.2303], ["N", 0.5, 0.8333, 0.2303], ["N", 0.5, 0.3333, 0.2303], ["N", 0.6667, 0.6667, 0.2303], ["N", 0.8333, 1.0, 0.2303], ["N", 0.6667, 0.1667, 0.2303], ["N", 0.8333, 0.5, 0.2303], ["N", 0.0, 0.8333, 0.2303], ["N", 1.0, 0.3333, 0.2303], ["H", 0.3333, 1.0, 0.2516], ["H", 0.1667, 0.1667, 0.2516], ["H", 0.3333, 0.5, 0.2516], ["H", 0.5, 0.8333, 0.2516], ["H", 0.6667, 0.6667, 0.2516], ["H", 0.6667, 0.1667, 0.2516], ["H", 0.8333, 0.5, 0.2516], ["H", 0.0, 0.8333, 0.2516], ["H", 1.0, 0.3333, 0.2516], ["Si", 0.2061, 0.2017, 0.9453], ["Al", 0.0082, 0.5138, 0.8994], ["N", 0.5166, 0.8144, 0.7664], ["O", 0.5177, 0.5216, 0.8257], ["O", 0.0399, 0.8162, 0.867], ["N", 0.6619, 0.6394, 0.7686], ["N", 0.995, 0.3583, 0.8243], ["Al", 0.8724, 0.7883, 0.8537], ["N", 0.9306, 0.2973, 0.6686], ["N", 0.8649, 0.5443, 0.7717], ["Al", 0.0702, 0.4444, 0.6906], ["Al", 0.1262, 0.921, 0.7482], ["Al", 0.8547, 0.0079, 0.9432], ["Si", 0.4638, 0.7513, 0.7327], ["Al", 0.3747, 0.4778, 0.7005], ["N", 0.8011, 0.9957, 0.9051], ["Al", 0.1085, 0.1372, 0.8414], ["Al", 0.6609, 0.6721, 0.8089], ["Al", 0.0806, 0.1615, 0.7109], ["N", 0.1637, 0.9192, 0.8117], ["N", 0.9524, 0.8372, 0.7646], ["N", 0.8556, 0.1721, 0.9578], ["N", 0.8807, 0.1208, 0.7202], ["Al", 0.6976, 0.2997, 0.8889], ["Al", 0.656, 0.6727, 0.9482], ["Si", 0.3639, 0.2345, 0.883], ["O", 0.1435, 0.8458, 0.7151], ["Al", 0.017, 0.3394, 0.9441], ["N", 0.5758, 0.9452, 0.8727], ["O", 0.9635, 0.4989, 0.6247], ["O", 0.4976, 0.5265, 0.9618], ["Si", 0.2601, 0.5287, 0.6476], ["N", 0.1589, 0.6836, 0.9099], ["Al", 0.8759, 0.1456, 0.7598], ["N", 0.1489, 0.8198, 0.9635], ["Si", 0.2071, 0.7477, 0.7302], ["Al", 0.1491, 0.8283, 0.8956], ["O", 0.9639, 0.9653, 0.8342], ["Al", 0.7958, 0.2057, 0.6979], ["O", 0.3875, 0.3918, 0.8709], ["Al", 0.6745, 0.4434, 0.7057], ["Al", 0.6716, 0.5018, 0.6382], ["N", 0.1627, 0.3497, 0.6324], ["Al", 0.6562, 0.8203, 0.8934], ["N", 0.259, 0.5274, 0.808], ["N", 0.3588, 0.6725, 0.6253], ["Al", 0.1771, 0.9324, 0.6802], ["Si", 0.2179, 0.8125, 0.7987], ["N", 0.1734, 0.3604, 0.7047], ["O", 0.159, 0.5706, 0.6649], ["Al", 0.2015, 0.9447, 0.8483], ["N", 0.3325, 0.1633, 0.6261], ["Si", 0.1549, 0.9627, 0.9501], ["Al", 0.0998, 0.3381, 0.7992], ["Al", 0.9826, 0.8728, 0.8026], ["N", 0.0083, 0.7949, 0.6636], ["Al", 0.365, 0.5456, 0.9414], ["Al", 0.919, 0.9021, 0.6519], ["O", 0.1719, 0.7853, 0.6209], ["Al", 0.8022, 0.2683, 0.8212], ["O", 0.1502, 0.9496, 0.9167], ["N", 0.646, 0.1398, 0.9108], ["N", 0.4835, 0.3965, 0.7163], ["N", 0.5459, 0.7099, 0.922], ["Al", 0.745, 0.9471, 0.7007], ["Al", 0.8997, 0.4991, 0.7353], ["N", 0.3672, 0.8078, 0.7158], ["O", 0.3854, 0.3793, 0.7753], ["Si", 0.729, 0.0801, 0.8879], ["N", 0.6562, 0.3229, 0.6309], ["O", 0.0645, 0.6321, 0.8125], ["O", 0.5452, 0.9917, 0.9616], ["N", 0.3752, 0.567, 0.7367], ["N", 0.2599, 0.4985, 0.9107], ["O", 0.8363, 0.6463, 0.6226], ["Al", 0.9859, 0.3235, 0.8644], ["N", 0.3469, 0.8114, 0.818], ["Al", 0.3536, 0.4162, 0.8102], ["O", 0.7192, 0.5466, 0.6737], ["O", 0.9812, 0.3422, 0.9066], ["N", 0.5081, 0.2232, 0.8798], ["O", 0.4482, 0.1131, 0.7132], ["N", 0.5403, 0.5373, 0.6238], ["Al", 0.3385, 0.8375, 0.6373], ["O", 0.6952, 0.3193, 0.9603], ["O", 0.7848, 0.6166, 0.9578], ["O", 0.8036, 0.9641, 0.7715], ["Al", 0.1777, 0.4499, 0.7386], ["N", 0.3449, 0.9565, 0.6658], ["O", 0.4125, 0.6638, 0.8636], ["N", 0.7071, 0.8487, 0.9632], ["N", 0.8518, 0.8844, 0.6858], ["N", 0.8244, 0.1701, 0.6241], ["N", 0.8436, 0.6969, 0.8182], ["Si", 0.83, 0.6668, 0.7573], ["N", 0.1885, 0.2381, 0.8099], ["Al", 0.5296, 0.8248, 0.9504], ["O", 0.7896, 0.423, 0.8241], ["N", 0.6603, 0.8337, 0.6311], ["Al", 0.8281, 0.3329, 0.639], ["Al", 0.4957, 0.5, 0.7494], ["Al", 0.8274, 0.4848, 0.9462], ["Al", 0.4836, 0.0433, 0.8853], ["Al", 0.6598, 0.0018, 0.6415], ["N", 0.1978, 0.1212, 0.6844], ["Si", 0.1213, 0.532, 0.8285], ["Al", 0.6825, 0.1562, 0.9478], ["N", 0.2055, 0.8096, 0.7635], ["Si", 0.9832, 0.2187, 0.6409], ["N", 0.2941, 0.1268, 0.9609], ["N", 0.6983, 0.714, 0.8696], ["N", 0.0773, 0.2941, 0.7628], ["Al", 0.4882, 0.8259, 0.8435], ["N", 0.0136, 0.0731, 0.6334], ["Al", 0.2261, 0.3497, 0.8922], ["O", 0.0928, 0.2469, 0.8668], ["N", 0.6503, 0.0335, 0.6812], ["N", 0.1067, 0.5289, 0.8643], ["Si", 0.5165, 0.664, 0.6385], ["Al", 0.0038, 0.675, 0.6364], ["Al", 0.6591, 0.9578, 0.7911], ["Al", 0.1745, 0.681, 0.9487], ["N", 0.4081, 0.5692, 0.6673], ["Si", 0.8793, 0.5644, 0.8065], ["N", 0.0922, 0.559, 0.7265], ["N", 0.5934, 0.7986, 0.8163], ["N", 0.343, 0.6857, 0.9607], ["N", 0.6214, 0.7935, 0.7192], ["N", 0.78, 0.3533, 0.7121], ["Al", 0.4597, 0.1216, 0.6398], ["O", 0.8249, 0.4641, 0.9074], ["N", 0.1819, 0.3363, 0.9583], ["Al", 0.852, 0.7191, 0.69], ["N", 0.1927, 0.1147, 0.7409], ["Al", 0.4111, 0.7148, 0.7963], ["N", 0.0312, 0.0278, 0.9556], ["Al", 0.4613, 0.9803, 0.696], ["Al", 0.2106, 0.2263, 0.7703], ["Al", 0.2686, 0.6248, 0.8871], ["N", 0.5049, 0.9942, 0.6233], ["Al", 0.5173, 0.5748, 0.8617], ["N", 0.2655, 0.2328, 0.9114], ["Al", 0.2062, 0.1786, 0.6465], ["Al", 0.6885, 0.8088, 0.754], ["N", 0.0043, 0.5016, 0.957], ["N", 0.8229, 0.6183, 0.723], ["Al", 0.3489, 0.1925, 0.7139], ["N", 0.7903, 0.2267, 0.8637], ["O", 0.2428, 0.1177, 0.8592], ["O", 0.3066, 0.9221, 0.8745], ["N", 0.7589, 0.15, 0.7914]]}, "structure_after_r2scan": {"lattice_angstrom": [[9.567, 5.524, 0.0], [-9.567, 5.524, 0.0], [0.0, 0.0, 47.897]], "sites_fractional": [["Ga", 0.9935, 0.4991, 0.5849], ["Ga", 0.1678, 0.8328, 0.5833], ["Ga", 0.9999, 0.0121, 0.5884], ["Ga", 0.1683, 0.3393, 0.5885], ["Ga", 0.3333, 0.6662, 0.5849], ["Ga", 0.3314, 0.1687, 0.5875], ["Ga", 0.5023, 0.5017, 0.5859], ["Ga", 0.6629, 0.8306, 0.589], ["Ga", 0.5004, 0.9987, 0.5842], ["Ga", 0.6593, 0.3284, 0.5881], ["Ga", 0.8281, 0.6653, 0.5838], ["Ga", 0.8268, 0.1643, 0.5845], ["N", 0.1633, 0.6618, 0.5714], ["N", 0.332, 0.0011, 0.5719], ["N", 0.1648, 0.172, 0.5738], ["N", 0.332, 0.4983, 0.5728], ["N", 0.5002, 0.8313, 0.5717], ["N", 0.4987, 0.3331, 0.5726], ["N", 0.6673, 0.672, 0.5715], ["N", 0.8299, 0.9972, 0.5735], ["N", 0.6643, 0.1687, 0.5715], ["N", 0.8267, 0.4962, 0.5718], ["N", 0.9997, 0.8401, 0.5746], ["N", 0.9996, 0.334, 0.5734], ["Ga", 0.1666, 0.6654, 0.531], ["Ga", 0.3339, 0.0012, 0.5315], ["Ga", 0.1667, 0.1677, 0.5325], ["Ga", 0.333, 0.4991, 0.5319], ["Ga", 0.5009, 0.8331, 0.5315], ["Ga", 0.5005, 0.3334, 0.5322], ["Ga", 0.6663, 0.6681, 0.5315], ["Ga", 0.8323, 0.9982, 0.5323], ["Ga", 0.6663, 0.1678, 0.5313], ["Ga", 0.8316, 0.4984, 0.5314], ["Ga", 0.9998, 0.8351, 0.5321], ["Ga", 0.001, 0.3337, 0.5321], ["N", 0.0, 0.5, 0.5182], ["N", 0.1667, 0.8333, 0.5182], ["N", 0.0, 0.0, 0.5182], ["N", 0.1667, 0.3333, 0.5182], ["N", 0.3333, 0.6667, 0.5182], ["N", 0.3333, 0.1667, 0.5182], ["N", 0.5, 0.5, 0.5182], ["N", 0.6667, 0.8333, 0.5182], ["N", 0.5, 0.0, 0.5182], ["N", 0.6667, 0.3333, 0.5182], ["N", 0.8333, 0.6667, 0.5182], ["N", 0.8333, 0.1667, 0.5182], ["Ga", 0.0, 0.5, 0.4773], ["Ga", 0.1667, 0.8333, 0.4773], ["Ga", 0.0, 0.0, 0.4773], ["Ga", 0.1667, 0.3333, 0.4773], ["Ga", 0.3333, 0.6667, 0.4773], ["Ga", 0.3333, 0.1667, 0.4773], ["Ga", 0.5, 0.5, 0.4773], ["Ga", 0.6667, 0.8333, 0.4773], ["Ga", 0.5, 0.0, 0.4773], ["Ga", 0.6667, 0.3333, 0.4773], ["Ga", 0.8333, 0.6667, 0.4773], ["Ga", 0.8333, 0.1667, 0.4773], ["N", 0.1667, 0.6667, 0.464], ["N", 0.3333, 1.0, 0.464], ["N", 0.1667, 0.1667, 0.464], ["N", 0.3333, 0.5, 0.464], ["N", 0.5, 0.8333, 0.464], ["N", 0.5, 0.3333, 0.464], ["N", 0.6667, 0.6667, 0.464], ["N", 0.8333, 1.0, 0.464], ["N", 0.6667, 0.1667, 0.464], ["N", 0.8333, 0.5, 0.464], ["N", 0.0, 0.8333, 0.464], ["N", 1.0, 0.3333, 0.464], ["Ga", 0.1667, 0.6667, 0.4231], ["Ga", 0.3333, 1.0, 0.4231], ["Ga", 0.1667, 0.1667, 0.4231], ["Ga", 0.3333, 0.5, 0.4231], ["Ga", 0.5, 0.8333, 0.4231], ["Ga", 0.5, 0.3333, 0.4231], ["Ga", 0.6667, 0.6667, 0.4231], ["Ga", 0.8333, 1.0, 0.4231], ["Ga", 0.6667, 0.1667, 0.4231], ["Ga", 0.8333, 0.5, 0.4231], ["Ga", 0.0, 0.8333, 0.4231], ["Ga", 1.0, 0.3333, 0.4231], ["N", 0.0, 0.5, 0.4098], ["N", 0.1667, 0.8333, 0.4098], ["N", 0.0, 0.0, 0.4098], ["N", 0.1667, 0.3333, 0.4098], ["N", 0.3333, 0.6667, 0.4098], ["N", 0.3333, 0.1667, 0.4098], ["N", 0.5, 0.5, 0.4098], ["N", 0.6667, 0.8333, 0.4098], ["N", 0.5, 0.0, 0.4098], ["N", 0.6667, 0.3333, 0.4098], ["N", 0.8333, 0.6667, 0.4098], ["N", 0.8333, 0.1667, 0.4098], ["Ga", 0.0, 0.5, 0.3689], ["Ga", 0.1667, 0.8333, 0.3689], ["Ga", 0.0, 0.0, 0.3689], ["Ga", 0.1667, 0.3333, 0.3689], ["Ga", 0.3333, 0.6667, 0.3689], ["Ga", 0.3333, 0.1667, 0.3689], ["Ga", 0.5, 0.5, 0.3689], ["Ga", 0.6667, 0.8333, 0.3689], ["Ga", 0.5, 0.0, 0.3689], ["Ga", 0.6667, 0.3333, 0.3689], ["Ga", 0.8333, 0.6667, 0.3689], ["Ga", 0.8333, 0.1667, 0.3689], ["N", 0.1667, 0.6667, 0.3555], ["N", 0.3333, 1.0, 0.3555], ["N", 0.1667, 0.1667, 0.3555], ["N", 0.3333, 0.5, 0.3555], ["N", 0.5, 0.8333, 0.3555], ["N", 0.5, 0.3333, 0.3555], ["N", 0.6667, 0.6667, 0.3555], ["N", 0.8333, 1.0, 0.3555], ["N", 0.6667, 0.1667, 0.3555], ["N", 0.8333, 0.5, 0.3555], ["N", 0.0, 0.8333, 0.3555], ["N", 1.0, 0.3333, 0.3555], ["H", 0.3333, 1.0, 0.3342], ["H", 0.1667, 0.1667, 0.3342], ["H", 0.3333, 0.5, 0.3342], ["H", 0.5, 0.8333, 0.3342], ["H", 0.6667, 0.6667, 0.3342], ["H", 0.6667, 0.1667, 0.3342], ["H", 0.8333, 0.5, 0.3342], ["H", 0.0, 0.8333, 0.3342], ["H", 1.0, 0.3333, 0.3342], ["Ga", 0.0028, 0.4997, 0.9985], ["Ga", 0.1663, 0.831, 0.0018], ["Ga", 0.0067, 0.0078, 0.9981], ["Ga", 0.1706, 0.3327, 0.999], ["Ga", 0.3353, 0.6677, 0.0003], ["Ga", 0.3316, 0.1594, 0.9988], ["Ga", 0.4977, 0.4989, 0.0005], ["Ga", 0.6802, 0.8397, 0.0021], ["Ga", 0.5034, 0.9957, 0.0008], ["Ga", 0.6676, 0.3302, 0.0001], ["Ga", 0.8329, 0.6657, 0.9992], ["Ga", 0.8419, 0.1688, 0.9984], ["N", 0.1664, 0.6636, 0.0141], ["N", 0.3385, 0.9981, 0.0138], ["N", 0.1706, 0.1684, 0.014], ["N", 0.3335, 0.4997, 0.0137], ["N", 0.5059, 0.8321, 0.0141], ["N", 0.5003, 0.3309, 0.0117], ["N", 0.6681, 0.6637, 0.0136], ["N", 0.8439, 0.0079, 0.0142], ["N", 0.671, 0.1659, 0.0128], ["N", 0.8349, 0.5, 0.0121], ["N", 0.9961, 0.8347, 0.0128], ["N", 0.0043, 0.3358, 0.0128], ["Ga", 0.1664, 0.6657, 0.0544], ["Ga", 0.3344, 0.0003, 0.0543], ["Ga", 0.1666, 0.1668, 0.054], ["Ga", 0.3326, 0.4996, 0.0541], ["Ga", 0.5003, 0.833, 0.0545], ["Ga", 0.4994, 0.3325, 0.0535], ["Ga", 0.6671, 0.6661, 0.0543], ["Ga", 0.836, 0.0022, 0.0544], ["Ga", 0.6677, 0.1663, 0.0539], ["Ga", 0.8343, 0.5006, 0.0537], ["Ga", 0.9986, 0.8341, 0.0538], ["Ga", 0.0009, 0.3337, 0.0536], ["N", 0.0, 0.5, 0.0676], ["N", 0.1667, 0.8333, 0.0676], ["N", 0.0, 0.0, 0.0676], ["N", 0.1667, 0.3333, 0.0676], ["N", 0.3333, 0.6667, 0.0676], ["N", 0.3333, 0.1667, 0.0676], ["N", 0.5, 0.5, 0.0676], ["N", 0.6667, 0.8333, 0.0676], ["N", 0.5, 0.0, 0.0676], ["N", 0.6667, 0.3333, 0.0676], ["N", 0.8333, 0.6667, 0.0676], ["N", 0.8333, 0.1667, 0.0676], ["Ga", 0.0, 0.5, 0.1084], ["Ga", 0.1667, 0.8333, 0.1084], ["Ga", 0.0, 0.0, 0.1084], ["Ga", 0.1667, 0.3333, 0.1084], ["Ga", 0.3333, 0.6667, 0.1084], ["Ga", 0.3333, 0.1667, 0.1084], ["Ga", 0.5, 0.5, 0.1084], ["Ga", 0.6667, 0.8333, 0.1084], ["Ga", 0.5, 0.0, 0.1084], ["Ga", 0.6667, 0.3333, 0.1084], ["Ga", 0.8333, 0.6667, 0.1084], ["Ga", 0.8333, 0.1667, 0.1084], ["N", 0.1667, 0.6667, 0.1218], ["N", 0.3333, 1.0, 0.1218], ["N", 0.1667, 0.1667, 0.1218], ["N", 0.3333, 0.5, 0.1218], ["N", 0.5, 0.8333, 0.1218], ["N", 0.5, 0.3333, 0.1218], ["N", 0.6667, 0.6667, 0.1218], ["N", 0.8333, 1.0, 0.1218], ["N", 0.6667, 0.1667, 0.1218], ["N", 0.8333, 0.5, 0.1218], ["N", 0.0, 0.8333, 0.1218], ["N", 1.0, 0.3333, 0.1218], ["Ga", 0.1667, 0.6667, 0.1627], ["Ga", 0.3333, 1.0, 0.1627], ["Ga", 0.1667, 0.1667, 0.1627], ["Ga", 0.3333, 0.5, 0.1627], ["Ga", 0.5, 0.8333, 0.1627], ["Ga", 0.5, 0.3333, 0.1627], ["Ga", 0.6667, 0.6667, 0.1627], ["Ga", 0.8333, 1.0, 0.1627], ["Ga", 0.6667, 0.1667, 0.1627], ["Ga", 0.8333, 0.5, 0.1627], ["Ga", 0.0, 0.8333, 0.1627], ["Ga", 1.0, 0.3333, 0.1627], ["N", 0.0, 0.5, 0.176], ["N", 0.1667, 0.8333, 0.176], ["N", 0.0, 0.0, 0.176], ["N", 0.1667, 0.3333, 0.176], ["N", 0.3333, 0.6667, 0.176], ["N", 0.3333, 0.1667, 0.176], ["N", 0.5, 0.5, 0.176], ["N", 0.6667, 0.8333, 0.176], ["N", 0.5, 0.0, 0.176], ["N", 0.6667, 0.3333, 0.176], ["N", 0.8333, 0.6667, 0.176], ["N", 0.8333, 0.1667, 0.176], ["Ga", 0.0, 0.5, 0.2169], ["Ga", 0.1667, 0.8333, 0.2169], ["Ga", 0.0, 0.0, 0.2169], ["Ga", 0.1667, 0.3333, 0.2169], ["Ga", 0.3333, 0.6667, 0.2169], ["Ga", 0.3333, 0.1667, 0.2169], ["Ga", 0.5, 0.5, 0.2169], ["Ga", 0.6667, 0.8333, 0.2169], ["Ga", 0.5, 0.0, 0.2169], ["Ga", 0.6667, 0.3333, 0.2169], ["Ga", 0.8333, 0.6667, 0.2169], ["Ga", 0.8333, 0.1667, 0.2169], ["N", 0.1667, 0.6667, 0.2303], ["N", 0.3333, 1.0, 0.2303], ["N", 0.1667, 0.1667, 0.2303], ["N", 0.3333, 0.5, 0.2303], ["N", 0.5, 0.8333, 0.2303], ["N", 0.5, 0.3333, 0.2303], ["N", 0.6667, 0.6667, 0.2303], ["N", 0.8333, 1.0, 0.2303], ["N", 0.6667, 0.1667, 0.2303], ["N", 0.8333, 0.5, 0.2303], ["N", 0.0, 0.8333, 0.2303], ["N", 1.0, 0.3333, 0.2303], ["H", 0.3333, 1.0, 0.2516], ["H", 0.1667, 0.1667, 0.2516], ["H", 0.3333, 0.5, 0.2516], ["H", 0.5, 0.8333, 0.2516], ["H", 0.6667, 0.6667, 0.2516], ["H", 0.6667, 0.1667, 0.2516], ["H", 0.8333, 0.5, 0.2516], ["H", 0.0, 0.8333, 0.2516], ["H", 1.0, 0.3333, 0.2516], ["Si", 0.2018, 0.2007, 0.9452], ["Al", 0.0016, 0.5128, 0.8993], ["N", 0.5057, 0.8096, 0.7666], ["O", 0.5096, 0.5203, 0.8254], ["O", 0.0322, 0.8124, 0.8671], ["N", 0.654, 0.6369, 0.7688], ["N", 0.9871, 0.3556, 0.8244], ["Al", 0.8645, 0.7847, 0.8539], ["N", 0.9241, 0.2932, 0.6687], ["N", 0.8571, 0.542, 0.7717], ["Al", 0.0614, 0.4414, 0.691], ["Al", 0.1191, 0.9187, 0.7488], ["Al", 0.8503, 0.0071, 0.9431], ["Si", 0.4539, 0.7472, 0.7328], ["Al", 0.3656, 0.475, 0.7008], ["N", 0.794, 0.9936, 0.9054], ["Al", 0.0998, 0.1357, 0.8415], ["Al", 0.6534, 0.6708, 0.8089], ["Al", 0.0719, 0.1588, 0.7112], ["N", 0.1569, 0.9172, 0.8117], ["N", 0.9454, 0.835, 0.765], ["N", 0.8528, 0.172, 0.9576], ["N", 0.8727, 0.1178, 0.7202], ["Al", 0.6902, 0.2982, 0.8888], ["Al", 0.6521, 0.6717, 0.948], ["Si", 0.3567, 0.2319, 0.8827], ["O", 0.1362, 0.8438, 0.7156], ["Al", 0.0147, 0.3398, 0.9437], ["N", 0.5676, 0.9412, 0.8736], ["O", 0.9579, 0.496, 0.6247], ["O", 0.4943, 0.5262, 0.9618], ["Si", 0.2521, 0.5258, 0.6479], ["N", 0.1535, 0.6818, 0.9098], ["Al", 0.8673, 0.1416, 0.76], ["N", 0.1452, 0.8186, 0.9634], ["Si", 0.1989, 0.7445, 0.7305], ["Al", 0.1424, 0.8257, 0.8955], ["O", 0.9566, 0.962, 0.8345], ["Al", 0.7879, 0.2029, 0.6981], ["O", 0.3805, 0.3899, 0.8708], ["Al", 0.6665, 0.4411, 0.7059], ["Al", 0.6664, 0.5001, 0.6383], ["N", 0.1557, 0.3474, 0.6324], ["Al", 0.65, 0.818, 0.8934], ["N", 0.2499, 0.5241, 0.808], ["N", 0.3509, 0.6689, 0.6253], ["Al", 0.1702, 0.9294, 0.6809], ["Si", 0.2114, 0.8108, 0.799], ["N", 0.1645, 0.3573, 0.7047], ["O", 0.1504, 0.5666, 0.6651], ["Al", 0.1934, 0.943, 0.8484], ["N", 0.3268, 0.1617, 0.6262], ["Si", 0.1496, 0.9605, 0.95], ["Al", 0.0907, 0.3346, 0.7992], ["Al", 0.9753, 0.8694, 0.8029], ["N", 0.0019, 0.7915, 0.664], ["Al", 0.3633, 0.5469, 0.9409], ["Al", 0.9206, 0.9043, 0.653], ["O", 0.1652, 0.783, 0.6209], ["Al", 0.794, 0.2649, 0.8213], ["O", 0.1415, 0.9455, 0.9168], ["N", 0.6396, 0.1391, 0.9108], ["N", 0.4752, 0.3941, 0.7161], ["N", 0.5404, 0.7067, 0.9221], ["Al", 0.7365, 0.9439, 0.701], ["Al", 0.8915, 0.4971, 0.7353], ["N", 0.3583, 0.8044, 0.7157], ["O", 0.3762, 0.377, 0.7753], ["Si", 0.7219, 0.078, 0.8881], ["N", 0.6511, 0.3212, 0.6308], ["O", 0.0558, 0.6282, 0.8125], ["O", 0.5437, 0.9917, 0.9616], ["N", 0.366, 0.5631, 0.7365], ["N", 0.253, 0.4957, 0.9109], ["O", 0.8314, 0.6434, 0.6225], ["Al", 0.9777, 0.3218, 0.8646], ["N", 0.3393, 0.809, 0.8185], ["Al", 0.3447, 0.4134, 0.8102], ["O", 0.7114, 0.5441, 0.6738], ["O", 0.9738, 0.3414, 0.9066], ["N", 0.5008, 0.2207, 0.8796], ["O", 0.4424, 0.1126, 0.7125], ["N", 0.5347, 0.5352, 0.6239], ["Al", 0.3313, 0.8339, 0.6374], ["O", 0.6931, 0.319, 0.9604], ["O", 0.7817, 0.6163, 0.9576], ["O", 0.7917, 0.9596, 0.771], ["Al", 0.1688, 0.446, 0.7388], ["N", 0.3365, 0.9522, 0.6658], ["O", 0.4044, 0.6608, 0.8637], ["N", 0.7037, 0.848, 0.9631], ["N", 0.8427, 0.8815, 0.6857], ["N", 0.8185, 0.1677, 0.6241], ["N", 0.8356, 0.6936, 0.8184], ["Si", 0.8222, 0.6651, 0.7576], ["N", 0.1803, 0.2358, 0.8099], ["Al", 0.5268, 0.8246, 0.9501], ["O", 0.782, 0.4203, 0.8242], ["N", 0.6497, 0.8303, 0.6307], ["Al", 0.8219, 0.3303, 0.6393], ["Al", 0.4872, 0.497, 0.7496], ["Al", 0.8238, 0.4843, 0.9462], ["Al", 0.4766, 0.0415, 0.8857], ["Al", 0.6522, 0.9986, 0.6418], ["N", 0.1896, 0.1177, 0.6845], ["Si", 0.1134, 0.5291, 0.8286], ["Al", 0.6798, 0.1562, 0.9477], ["N", 0.1991, 0.8068, 0.7637], ["Si", 0.9767, 0.2163, 0.6411], ["N", 0.2891, 0.1246, 0.9607], ["N", 0.6904, 0.7104, 0.8698], ["N", 0.0683, 0.29, 0.7628], ["Al", 0.4812, 0.8239, 0.8439], ["N", 0.0083, 0.0716, 0.6332], ["Al", 0.2194, 0.3474, 0.8922], ["O", 0.0848, 0.2454, 0.8669], ["N", 0.6425, 0.0311, 0.6813], ["N", 0.0981, 0.5264, 0.8644], ["Si", 0.5087, 0.6606, 0.6386], ["Al", 0.9977, 0.6723, 0.6366], ["Al", 0.6491, 0.955, 0.7911], ["Al", 0.1706, 0.6798, 0.9485], ["N", 0.4003, 0.5665, 0.6673], ["Si", 0.8712, 0.5613, 0.8066], ["N", 0.0841, 0.556, 0.7265], ["N", 0.5857, 0.7973, 0.8165], ["N", 0.3397, 0.6859, 0.9605], ["N", 0.6116, 0.7899, 0.7193], ["N", 0.7737, 0.3523, 0.7117], ["Al", 0.4506, 0.1164, 0.6403], ["O", 0.8186, 0.4633, 0.9073], ["N", 0.1779, 0.3349, 0.9583], ["Al", 0.8427, 0.7161, 0.6901], ["N", 0.1856, 0.1124, 0.741], ["Al", 0.4026, 0.7118, 0.7969], ["N", 0.0274, 0.0267, 0.9556], ["Al", 0.4538, 0.9771, 0.6961], ["Al", 0.2022, 0.2236, 0.7705], ["Al", 0.2605, 0.621, 0.887], ["N", 0.4973, 0.9913, 0.6234], ["Al", 0.5095, 0.5725, 0.8615], ["N", 0.2594, 0.2305, 0.9113], ["Al", 0.2005, 0.1768, 0.6468], ["Al", 0.6759, 0.8042, 0.7542], ["N", 0.0009, 0.5009, 0.957], ["N", 0.814, 0.6157, 0.7231], ["Al", 0.342, 0.1906, 0.7142], ["N", 0.7821, 0.2237, 0.8637], ["O", 0.2344, 0.1159, 0.8592], ["O", 0.3, 0.9223, 0.8746], ["N", 0.751, 0.147, 0.7915]]}, "definitions": "The barrier for holes is the channel's valence edge less the insulator's, and that for electrons is the insulator's conduction edge less the channel's. By our own rule, the glass's valence edge passes over one filled level for every 20 anions, which in oxides usually puts it 0.2 to 0.7 eV under the highest, and with nitrogen can put it further. Its conduction edge passes over up to as many empty levels that are spread over fewer than ten atoms.", "run_times": ["r²SCAN and HSE06 on the channel's crystal (4 atoms): 11 s on 16 vCPUs (Intel Xeon).", "melt, quench and vibrations of the glass with PET-MAD, 6 runs (131 atoms): 1,709 to 1,812 s each on 4 vCPUs (Intel Xeon).", "r²SCAN relaxation of the glass in the DFT code, 6 runs (131 atoms): 104 to 210 s each on 16 vCPUs (AMD EPYC, Intel Xeon).", "levels of the glass in the DFT code, once with HSE06 and twice with dielectric-dependent PBE0, 6 runs (131 atoms): 132 to 283 s each on 16 vCPUs (AMD EPYC).", "melt and quench of the insulator on the channel with PET-MAD, 10 runs (319 atoms): 849 to 1,634 s each on 16 vCPUs (AMD EPYC, Intel Xeon).", "r²SCAN relaxation of the stack in the DFT code, 10 runs (409 atoms): 295 to 2,031 s each on 16 vCPUs (AMD EPYC, Intel Xeon)."]}